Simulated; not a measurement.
{"formula": "BaLa2In2Se7", "space_group": "Pbam", "property": "the gap in a hybrid made for molecules, with unscreened exchange at long range", "method": {"name": "a long-range corrected hybrid, starting from the crystal as relaxed in r²SCAN+rVV10", "program": "dft", "settings": {"hybrid": "LC-wPBE"}, "run_in": "LC-ωPBE", "as_run": ["The DFT code calculated the crystal as relaxed in r²SCAN+rVV10, with no atom moved, in LC-ωPBE, which has no exact exchange at short range and 100% at long range, on PBE."], "in_general": "CAM-B3LYP (Yanai et al., 2004) and LC-ωPBE (Vydrov and Scuseria, 2006) lack a crystal's screening. Spin–orbit coupling and zero-point motion are left out. Allowing for those, in our tests CAM-B3LYP's gaps were 1 to 3 eV too wide in semiconductors and main-group oxides, and LC-ωPBE's 4 to 5, reaching 5 and 7 with partly filled d shells. CAM-B3LYP was within about 1 eV in alkali halides and alkaline-earth fluorides. The DFT code gives the levels and the moments. Our own scripts find the band edges, taking levels between the k-mesh's points from a like hybrid of shorter range."}, "notes": ["The DFT code calculated the crystal as relaxed in r²SCAN+rVV10, with no atom moved, in LC-ωPBE, which has no exact exchange at short range and 100% at long range, on PBE."], "values": {"band_gap_by_LC-ωPBE_in_eV": 5.92}, "structure": {"cell": {"a": 12.138, "b": 12.955, "c": 4.207}, "sites": [["Ba", "2a", 0, 0, 0], ["La", "4g", 0.1184, 0.3566, 0], ["In", "4h", 0.2132, 0.6207, 0.5], ["Se", "2d", 0, 0.5, 0.5], ["Se", "4g", 0.1409, 0.717, 0], ["Se", "4h", 0.08, 0.1939, 0.5], ["Se", "4h", 0.2109, 0.9344, 0.5]], "relaxed_in": "r²SCAN+rVV10", "starting_structure": "a calculated one from the Open Quantum Materials Database"}, "notes_on_the_results": {"notes": ["Band gap (LC-ωPBE): 5.92 eV, direct, at Γ. r²SCAN+rVV10's own gap is 1.17 eV, and direct."]}, "run_times": {"this_calculation": ["LC-ωPBE single point (24 atoms, 24 k-points): 8.3 min on 32 vCPUs (AMD EPYC).", "The DFT code, double-range-separated hybrid single point with band energies (24 atoms, 24 k-points, bands at 3 k-points): 30 min on 32 vCPUs (AMD EPYC).", "Together these used 20 vCPU-hours."]}}